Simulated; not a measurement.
{"formula": "ZnVF6", "space_group": "P-1", "property": "infrared spectrum", "method": {"name": "r²SCAN+U (U = 1 eV on V), from the harmonic vibrations at Γ and the Born charges, with those charges from Berry phases, and with the electronic permittivity in HSE06", "program": "dft", "known_error": "In our tests of r²SCAN on 200 measured infrared and Raman lines of 41 crystals, half of the frequencies were within 1.6% and nine in ten within 7%, soft ones worst, but no intensity was compared with a measurement; none of those tests was on a magnet."}, "notes": ["In our tests HSE06's electronic permittivity was 5% below the measured one in MnO, and 7 to 25% below PBEsol+U's in four oxides.", "By symmetry, the optical modes are 9Ag, seen in Raman spectra alone; and 12Au, seen in infrared spectra alone.", "Only a few kinds of bond are examined in naming a mode's motion, so it may also stretch others.", "The lines are at their harmonic, transverse frequencies. Stability away from Γ wasn't calculated. Intensities are areas, averaged over directions and for a mole of the formula as it's written. A relative one has the largest as 100, and is null where symmetry forbids the line. Only the main shares of the kinetic energy are given.", "The remaining notes are on the crystal's structure and ground state.", "In our tests on five chlorides and bromides, the gap in r²SCAN with a U was up to 1.5 eV too narrow. We have tested no fluoride, whose gap may be several eV too narrow.", "r²SCAN+U can choose the wrong magnetic order, or give one to a crystal that really has none.", "A U can give moments to a compound with one d electron that really has none, as it does the metal SrVO₃, and VO₂, whose ions really pair.", "With a U, an order of the d orbitals can distort a crystal far more than it really does."], "caution": "Some of these results are doubtful; see the notes after them.", "structure": {"cell": {"a": 5.01, "b": 5.016, "c": 5.332, "alpha": 62.79, "beta": 62.13, "gamma": 60.52}, "sites": [["Zn", "1a", 0, 0, 0], ["V", "1h", 0.5, 0.5, 0.5], ["F", "2i", 0.1365, 0.7385, 0.7426], ["F", "2i", 0.268, 0.6219, 0.2577], ["F", "2i", 0.3834, 0.1448, 0.7347]], "relaxed_in": "r²SCAN+U (U = 1 eV on V)", "starting_structure": "a calculated one from the Materials Project"}, "values": {"infrared_active_lines": 12, "strongest_line_cm-1": 573, "its_intensity_km_per_mol": 934, "total_intensity_km_per_mol": 3511, "highest_polar_longitudinal_frequency_cm-1": 737, "lines": [{"frequency_cm-1": 114, "symmetry": "Ag", "relative_intensity": null, "raman_active": true, "kinetic_energy": "F 100%"}, {"frequency_cm-1": 121, "symmetry": "Ag", "relative_intensity": null, "raman_active": true, "kinetic_energy": "F 100%"}, {"frequency_cm-1": 143, "symmetry": "Au", "relative_intensity": 19, "raman_active": false, "kinetic_energy": "F 62%, Zn 36%"}, {"frequency_cm-1": 154, "symmetry": "Au", "relative_intensity": 13, "raman_active": false, "kinetic_energy": "F 74%, Zn 25%"}, {"frequency_cm-1": 165, "symmetry": "Au", "relative_intensity": 11, "raman_active": false, "kinetic_energy": "F 63%, Zn 36%"}, {"frequency_cm-1": 188, "symmetry": "Ag", "relative_intensity": null, "raman_active": true, "kinetic_energy": "F 100%", "motion": "stretches V–F"}, {"frequency_cm-1": 201, "symmetry": "Au", "relative_intensity": 11, "raman_active": false, "kinetic_energy": "F 56%, Zn 35%"}, {"frequency_cm-1": 202, "symmetry": "Ag", "relative_intensity": null, "raman_active": true, "kinetic_energy": "F 100%"}, {"frequency_cm-1": 207, "symmetry": "Au", "relative_intensity": 9, "raman_active": false, "kinetic_energy": "F 61%, Zn 28%"}, {"frequency_cm-1": 245, "symmetry": "Au", "relative_intensity": 12, "raman_active": false, "kinetic_energy": "F 83%"}, {"frequency_cm-1": 286, "symmetry": "Ag", "relative_intensity": null, "raman_active": true, "kinetic_energy": "F 100%"}, {"frequency_cm-1": 293, "symmetry": "Ag", "relative_intensity": null, "raman_active": true, "kinetic_energy": "F 100%"}, {"frequency_cm-1": 316, "symmetry": "Ag", "relative_intensity": null, "raman_active": true, "kinetic_energy": "F 100%"}, {"frequency_cm-1": 333, "symmetry": "Au", "relative_intensity": 4, "raman_active": false, "kinetic_energy": "F 51%, V 32%, Zn 17%"}, {"frequency_cm-1": 350, "symmetry": "Au", "relative_intensity": 8, "raman_active": false, "kinetic_energy": "F 58%, V 30%"}, {"frequency_cm-1": 373, "symmetry": "Au", "relative_intensity": 6, "raman_active": false, "kinetic_energy": "F 54%, V 29%, Zn 17%"}, {"frequency_cm-1": 469, "symmetry": "Ag", "relative_intensity": null, "raman_active": true, "kinetic_energy": "F 100%", "motion": "stretches V–F"}, {"frequency_cm-1": 547, "symmetry": "Au", "relative_intensity": 90, "raman_active": false, "kinetic_energy": "F 64%, V 35%", "motion": "stretches V–F"}, {"frequency_cm-1": 550, "symmetry": "Au", "relative_intensity": 93, "raman_active": false, "kinetic_energy": "F 65%, V 35%", "motion": "stretches V–F"}, {"frequency_cm-1": 573, "symmetry": "Au", "relative_intensity": 100, "raman_active": false, "kinetic_energy": "F 60%, V 39%", "motion": "stretches V–F"}, {"frequency_cm-1": 650, "symmetry": "Ag", "relative_intensity": null, "raman_active": true, "kinetic_energy": "F 100%", "motion": "stretches V–F"}]}, "ground_state": {"method": "r²SCAN+U", "program": "dft", "energy_above_hull_meV_per_atom": 0, "magnetic_order": "ferromagnetic", "kind_of_order_is_decided_in_this_method": false}, "notes_on_the_results": {"notes": ["The second strongest line, at 550 cm⁻¹, is 93% as strong as the strongest, so a small error could make them change places.", "The Born charges, as means over directions and each element's atoms, are 2.68 for Zn, 4.57 for V and −1.21 for F. A line's dipole needn't follow from the mean Born charges, since their principal values run from −2.41 to −0.58 for F.", "The remaining notes are on the crystal's structure and ground state.", "The crystal's relaxation began in space group R-3 with 8 atoms in the primitive cell, and didn't keep that symmetry.", "The magnetic order is undecided, since the lowest states are too close to rank with confidence.", "The gap depends on the order: in r²SCAN+U and on the same k-points, another state, with opposed spins and no net moment, has a gap that is 0.06 eV wider."]}, "run_times": {"this_property": ["r²SCAN+U finite-difference Γ-point phonons with their ground state (8 atoms, 6×6×6 k-mesh, spin-polarised): 12 min on 16 vCPUs (Intel Xeon).", "r²SCAN+U single point with Berry-phase polarisation, 25 runs (8 atoms, 448 k-points, spin-polarised): 13 to 65 s each on 16 vCPUs, summing to 12 min.", "HSE06 single point (8 atoms, 100 k-points, spin-polarised): 3.7 min on 16 vCPUs (Intel Xeon).", "HSE06 DFPT permittivity and Born charges with their ground state (8 atoms, 100 k-points, further k-points of its own for the field's response, spin-polarised): 4.7 min on 16 vCPUs (Intel Xeon).", "Together these used 8.6 vCPU-hours."]}}